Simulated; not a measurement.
{"material": "amorphous Hf₅₀Zr₂₈La₂₂ oxide", "family": "amorphous high-κ oxides", "design": {"base": "Hf", "second": "Zr", "second_percent": 28, "third": "La", "third_percent": 22, "fourth": null, "fourth_percent": 0, "nitrogen": 0}, "nominal_atomic_percent": {"Hf": 17.3, "La": 7.61, "O": 65.4, "Zr": 9.69}, "method": "One cell of this glass, which learned potentials quenched from the melt and DFT then relaxed. One cell's values scatter about the glass's. Springs kept the hot anions from pairing. So fast a quench leaves more disorder than a real glass has, and the composition may really crystallise or unmix. VASP then calculated the cells in r²SCAN+rVV10 at one k-point, without spin. A cell counts as relaxed if no force is over 0.15 eV/Å. A learned potential proposes how the ions follow a strain or a field, and directions in which it slides are pinned. That can leave one cell's modulus a fifth too high. The moduli are Voigt's averages, an upper bound. Neighbours are counted within 1.32 times the cation's usual distance to its three nearest anions, and their means are over the cations. The mean bond length averages each kind of bond's median. The formation energy is from the elements' crystals and molecules, whose runs had their own cutoff and k-meshes, with no correction. The electrons' responses are plain r²SCAN's. The spectrum is of independent electrons on a finer mesh, with the empty bands raised by HSE06's shift. Tauc's line is fitted where α is 30,000 to 200,000 per cm, and no gap is given where it ends well below the cells' lowest transitions. The index is at 633 nm, from ε∞ in a finite field, with that spectrum's dispersion.", "check_against_measurements": {"summary": "Against measurements on dense films and bulk glasses of oxides and oxynitrides, this method's mean error, and its root-mean-square error in a change, were: density 1% low and 5% (45 cases); Young's modulus 18% low and 21% (29 cases); index 1% high and 3% (34 cases); dielectric constant κ 3% low and 37% (76 cases); Tauc gap 13% low and 23% (31 cases, and 1 with no value). Over amorphous materials of all sorts, they were 1% high and 2% for 50 bond lengths, and 1% high and 13% for 53 coordination numbers. No formation energy or thermal conductivity was compared.", "properties": {"density": {"bar": "met", "least_change_taken_as_resolved": "12%"}, "Young's modulus": {"bar": "missed, with an error in a change of 21% (23% among films), against a bar of 11% and 64% for predicting no change", "least_change_taken_as_resolved": "26%"}, "refractive index": {"bar": "missed, with an error in a change of 4.1% among films, against a bar of 3.5% and 19% for predicting no change", "least_change_taken_as_resolved": "7%"}, "dielectric constant κ": {"bar": "missed, with an error in a change of 37% (45% among films), against a bar of 15% and 90% for predicting no change", "least_change_taken_as_resolved": "57%"}, "Tauc gap": {"bar": "missed, with an error in a change of 23%, against a bar of 9% and 39% for predicting no change", "least_change_taken_as_resolved": "26%"}, "mean bond length": {"bar": "missed, with an error in a change of 2.7% among films, against a bar of 2% and 22% for predicting no change", "least_change_taken_as_resolved": "4%"}, "mean coordination number": {"bar": "missed, with an error in a change of 13% (15% among films), against a bar of 10% and 69% for predicting no change", "least_change_taken_as_resolved": "17%"}}}, "atoms_in_the_cell": {"Hf": 18, "La": 8, "O": 68, "Zr": 10}, "density_g_per_cm3": 7.945, "youngs_modulus_gpa": 150.249, "mean_coordination": 6.889, "mean_bond_length_angstrom": 2.239, "formation_energy_ev_per_atom": -3.77, "bulk_modulus_gpa": 136.536, "shear_modulus_gpa": 57.06, "failures": [], "structure_from_the_learned_potential": {"cubic_cell_side_angstrom": 10.975, "positions_angstrom": {"Hf": [[5.582, 9.578, 2.52], [2.379, 8.854, 7.229], [9.338, 1.056, 7.451], [3.746, 6.838, 4.515], [2.211, 6.45, 10.132], [6.241, 4.07, 3.385], [2.161, 1.272, 7.866], [7.952, 4.2, 6.909], [10.601, 9.437, 5.003], [10.211, 5.955, 0.522], [7.761, 6.578, 9.314], [5.703, 1.272, 8.497], [9.232, 3.208, 2.058], [2.948, 0.917, 10.867], [4.445, 4.026, 9.934], [4.704, 3.324, 6.032], [0.053, 2.075, 5.069], [4.944, 6.185, 7.62]], "La": [[10.583, 5.694, 4.335], [7.291, 8.163, 5.521], [7.762, 0.593, 4.472], [2.578, 3.958, 2.347], [3.727, 0.572, 4.613], [0.427, 9.582, 10.016], [5.485, 6.535, 1.116], [1.821, 8.266, 2.188]], "O": [[1.569, 1.546, 3.746], [10.839, 4.428, 2.226], [4.859, 0.256, 10.649], [9.799, 7.621, 5.45], [1.314, 3.354, 8.522], [9.451, 3.99, 0.12], [10.194, 10.044, 1.428], [0.702, 7.407, 0.316], [6.941, 6.116, 7.302], [8.135, 6.604, 0.475], [9.711, 10.613, 8.899], [2.069, 6.143, 3.418], [5.88, 3.974, 1.408], [5.249, 1.443, 6.455], [0.375, 1.434, 6.976], [4.078, 8.245, 2.987], [9.145, 2.659, 5.903], [9.948, 0.246, 5.483], [7.915, 10.583, 6.88], [7.811, 2.107, 0.878], [8.496, 9.175, 10.763], [5.592, 8.85, 0.651], [9.859, 6.475, 9.457], [9.503, 5.365, 6.644], [0.331, 9.098, 6.942], [9.909, 1.741, 3.287], [5.197, 7.324, 5.853], [0.891, 9.93, 3.555], [1.903, 10.491, 0.979], [10.214, 1.514, 0.682], [4.547, 0.38, 2.327], [1.021, 6.196, 6.529], [6.614, 2.088, 3.133], [7.39, 10.598, 1.945], [3.309, 7.887, 0.005], [3.685, 5.248, 6.068], [4.303, 3.069, 4.017], [1.264, 7.679, 8.722], [7.486, 0.627, 9.747], [3.136, 5.269, 8.684], [3.908, 7.862, 8.235], [5.204, 4.001, 7.877], [3.738, 1.995, 9.005], [2.806, 2.608, 6.402], [2.77, 10.208, 9.148], [8.242, 4.492, 3.192], [0.914, 4.905, 10.722], [6.537, 4.063, 5.441], [5.674, 10.278, 8.336], [3.918, 2.602, 0.602], [0.799, 3.895, 5.226], [8.873, 9.413, 3.885], [1.556, 2.202, 1.035], [7.513, 2.268, 7.842], [2.694, 10.767, 6.572], [8.576, 8.033, 7.898], [3.478, 5.214, 0.4], [10.071, 7.139, 2.319], [9.797, 2.348, 9.03], [5.923, 10.084, 4.496], [2.57, 8.25, 5.375], [5.998, 2.677, 10.078], [6.402, 8.111, 9.287], [1.226, 1.088, 9.712], [7.987, 4.591, 8.936], [4.957, 5.654, 3.324], [5.651, 5.701, 9.777], [6.928, 7.914, 2.855]], "Zr": [[8.05, 2.892, 9.898], [4.626, 9.178, 9.849], [10.459, 7.112, 7.495], [7.701, 9.686, 8.758], [0.339, 2.94, 10.301], [1.874, 4.476, 6.966], [0.55, 0.631, 2.132], [5.731, 1.82, 1.222], [8.609, 8.455, 1.888], [8.653, 0.156, 0.449]]}}, "structure_relaxed_by_dft": {"cubic_cell_side_angstrom": 10.975, "positions_angstrom": {"Hf": [[5.591, 9.58, 2.515], [2.368, 8.852, 7.227], [9.346, 1.062, 7.467], [3.746, 6.837, 4.516], [2.212, 6.441, 10.128], [6.241, 4.055, 3.378], [2.161, 1.276, 7.869], [7.945, 4.196, 6.914], [10.599, 9.437, 5.002], [10.204, 5.965, 0.514], [7.754, 6.585, 9.315], [5.712, 1.277, 8.488], [9.246, 3.201, 2.056], [2.952, 0.914, 10.867], [4.452, 4.021, 9.94], [4.712, 3.341, 6.029], [0.052, 2.076, 5.074], [4.942, 6.193, 7.632]], "La": [[10.583, 5.69, 4.323], [7.286, 8.146, 5.511], [7.773, 0.597, 4.481], [2.582, 3.952, 2.368], [3.753, 0.565, 4.626], [0.432, 9.566, 10.005], [5.466, 6.535, 1.117], [1.839, 8.273, 2.167]], "O": [[1.569, 1.542, 3.752], [10.857, 4.405, 2.232], [4.865, 0.255, 10.641], [9.799, 7.615, 5.452], [1.323, 3.357, 8.539], [9.441, 4.007, 0.129], [10.178, 10.043, 1.406], [0.714, 7.401, 0.31], [6.937, 6.108, 7.294], [8.135, 6.616, 0.473], [9.692, 10.623, 8.94], [2.067, 6.152, 3.426], [5.895, 3.98, 1.392], [5.263, 1.455, 6.447], [0.375, 1.463, 6.988], [4.084, 8.24, 2.986], [9.132, 2.643, 5.911], [9.977, 0.242, 5.509], [7.92, 10.607, 6.889], [7.821, 2.102, 0.881], [8.463, 9.171, 10.751], [5.595, 8.854, 0.644], [9.856, 6.493, 9.46], [9.507, 5.356, 6.65], [0.325, 9.101, 6.954], [9.91, 1.731, 3.3], [5.187, 7.334, 5.865], [0.873, 9.926, 3.54], [1.89, 10.483, 0.966], [10.219, 1.536, 0.708], [4.528, 0.362, 2.304], [1.034, 6.202, 6.538], [6.592, 2.072, 3.129], [7.391, 10.591, 1.925], [3.315, 7.879, 0.009], [3.689, 5.254, 6.072], [4.303, 3.074, 4.018], [1.263, 7.667, 8.719], [7.472, 0.627, 9.736], [3.146, 5.259, 8.679], [3.887, 7.855, 8.238], [5.214, 3.994, 7.877], [3.742, 1.983, 9.011], [2.818, 2.614, 6.416], [2.759, 10.206, 9.139], [8.252, 4.476, 3.205], [0.899, 4.912, 10.704], [6.542, 4.072, 5.431], [5.663, 10.279, 8.33], [3.931, 2.604, 0.596], [0.799, 3.894, 5.232], [8.871, 9.431, 3.895], [1.574, 2.192, 1.03], [7.519, 2.282, 7.853], [2.678, 10.769, 6.566], [8.565, 8.033, 7.894], [3.467, 5.207, 0.397], [10.072, 7.143, 2.31], [9.79, 2.34, 9.054], [5.916, 10.093, 4.486], [2.571, 8.261, 5.368], [6.001, 2.673, 10.073], [6.376, 8.097, 9.264], [1.222, 1.083, 9.712], [8.006, 4.609, 8.932], [4.956, 5.646, 3.327], [5.664, 5.694, 9.776], [6.927, 7.916, 2.861]], "Zr": [[8.044, 2.915, 9.903], [4.622, 9.178, 9.845], [10.453, 7.104, 7.492], [7.686, 9.683, 8.756], [0.341, 2.938, 10.306], [1.878, 4.475, 6.97], [0.555, 0.629, 2.136], [5.732, 1.807, 1.208], [8.603, 8.461, 1.869], [8.662, 0.166, 0.425]]}}, "run_times": ["melt and quench on the learned potential PET-MAD-S 1.6 (with VASP's single points, to correct its pressure), 6 runs (101 to 104 atoms): 7,630 to 10,573 s each on 4 vCPUs (AMD EPYC).", "r²SCAN+rVV10 relaxation in VASP, 6 runs (101 to 104 atoms): 659 to 5,463 s each on 16 vCPUs (AMD EPYC, Intel Xeon).", "r²SCAN response to a field in VASP, 4 runs (101 to 104 atoms): 3,522 to 4,823 s each on 16 vCPUs (AMD EPYC).", "r²SCAN+rVV10 force constants in VASP, 4 runs (101 to 104 atoms): 883 to 1,764 s each on 16 vCPUs (AMD EPYC, Intel Xeon).", "r²SCAN+rVV10 elastic constants in VASP, 6 runs (101 to 104 atoms): 1,213 to 3,325 s each on 16 vCPUs (AMD EPYC, Intel Xeon).", "HSE06 levels in VASP, 4 runs (101 to 104 atoms): 525 to 743 s each on 16 vCPUs (AMD EPYC, Intel Xeon).", "r²SCAN optical spectrum in VASP, 4 runs (101 to 104 atoms): 1,282 to 2,280 s each on 16 vCPUs (AMD EPYC)."]}